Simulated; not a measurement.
{"formula": "Na3CrH7", "space_group": "Cm", "property": "magnetic ground state among collinear orders", "method": {"name": "r²SCAN", "program": "dft", "known_error": "On insulators without a U in our tests, it told rightly whether a magnet has a net moment or is an antiferromagnet in 124 of 135, missed measured ordered moments by 0.4 μB on average, and gave an order to 9 of 22 that really have none. Its competing phases and elements may have used any of our builds. Put on one zero, their energies agreed within 0.13 meV per atom in nine of ten, but about one magnetic run in fifty ended in another state."}, "notes": ["The moments are spins alone, and a site's is that within a sphere whose radius is about 0.4 of its atom's shortest bond.", "A label such as H4 counts that element's sites, in the structure's order."], "caution": "Some of these results are doubtful; see the notes after them.", "structure": {"cell": {"a": 7.519, "b": 7.734, "c": 5.337, "beta": 133.93}, "sites": [["Na", "2a", 0, 0, 0], ["Na", "4b", 0.0214, 0.2566, 0.5096], ["Cr", "2a", 0.5173, 0, 0.9888], ["H", "2a", 0.259, 0, 0.9118], ["H", "2a", 0.3348, 0, 0.5474], ["H", "2a", 0.7008, 0, 0.4322], ["H", "4b", 0.2159, 0.3818, 0.0313], ["H", "4b", 0.4514, 0.2071, 0.9722]], "relaxed_in": "r²SCAN", "starting_structure": "a calculated one from the Alexandria database"}, "values": {"magnetic_order": "antiferromagnetic", "kind_of_order_is_decided_in_this_method": true, "net_moment_μB_per_formula_unit": 0.0, "site_moments_μB": {"Cr": [1.46, -1.46], "H4": [0.03, -0.03]}, "list_of_orders": [{"order": "the ground state's order (spins opposed in none of the Cr–Cr pairs at 5.34 Å, all at 5.39 Å and none at 5.42 Å)", "energy_meV_per_magnetic_atom": -9.8}, {"order": "spins opposed in all of the Cr–Cr pairs at 5.34 Å, all at 5.39 Å and all at 5.42 Å", "energy_meV_per_magnetic_atom": -8.1}, {"order": "spins opposed in none of the Cr–Cr pairs at 5.34 Å, half at 5.39 Å and all at 5.42 Å", "energy_meV_per_magnetic_atom": -5.0}, {"order": "spins opposed in all of the Cr–Cr pairs at 5.34 Å, half at 5.39 Å and none at 5.42 Å", "energy_meV_per_magnetic_atom": -4.7}, {"order": "parallel spins", "energy_meV_per_magnetic_atom": 0}]}, "ground_state": {"method": "r²SCAN", "program": "dft", "energy_above_hull_meV_per_atom": 34}, "notes_on_the_results": {"notes": ["By their coarse meshes of k-points, the list's energies can be several meV off.", "Another structure of this formula, one built by analogy with a form of Na₃RuH₇, in space group P4_2/mnm, lies 18 meV per atom below the crystal.", "Spins are parallel out to 5.34 Å, and opposed in all of the Cr–Cr pairs at 5.39 Å and in none at 5.42 Å. The spins form alternating (010) layers, 3.9 Å apart.", "This is the lowest state found from seven collinear starts. The list's distances and energies, per Cr, are from rougher runs with fewer k-points, on the structure relaxed from parallel spins. With the full k-points, and relaxed only where that promised a gain, this state lies 9.8 meV per Cr below parallel spins. Relaxing this order promised next to no gain, so its structure is the one to which the parallel start relaxed. The list leaves out further states, from −1.5 up.", "Without a U, the gap in r²SCAN of a compound with moments on an open d shell can be several times too narrow."]}}